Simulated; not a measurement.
{"formula": "Zr8Bi", "space_group": "I4/mmm", "property": "Bader charges", "method": {"name": "r²SCAN, with Bader's analysis of the density", "program": "our DFT code", "known_error": "In our tests on over 100 crystals, our DFT code's and VASP's mean charges of an element differed by 0.01 e in the median, and by about 0.3 e at most, in perchlorates, where our DFT code's match a calculation with all the electrons."}, "notes": ["Sites are numbered by element in the order of the structure's list, and are given only where an element's atoms differ by 0.05 e or more.", "A Bader charge is not an oxidation state: in a salt it's usually smaller, and in an alloy it also counts how the atoms share the space.", "Our own script averages the atoms' charges, and gives any maximum of the density on a bond between two like atoms of a non-metal or metalloid to those atoms.", "Electrons between the atoms, as in an electride, count as an atom's unless the density has a maximum there.", "The values leave out spin–orbit coupling."], "structure": {"cell": {"a": 9.897, "c": 4.291}, "sites": [["Zr", "8h", 0.3307, 0.3307, 0], ["Zr", "8i", 0.3351, 0, 0], ["Bi", "2a", 0, 0, 0]], "relaxed_in": "r²SCAN", "starting_structure": "a calculated one from the Alexandria database"}, "values": {"mean_charges_e": {"Zr": 0.19, "Bi": -1.45}, "charges_of_unlike_sites_e": {"Zr1": 0.09, "Zr2": 0.3}, "mean_basin_volumes_Å3": {"Zr": 22.2, "Bi": 32.4}, "electrons_outside_the_atoms_per_formula_unit": 0.08}, "ground_state": {"method": "r²SCAN", "program": "our DFT code", "energy_above_hull_meV_per_atom": 41, "magnetic_order": "none"}, "notes_on_the_results": {"notes": ["The density has maxima away from the nuclei, whose 0.08 electrons per formula unit belong to no atom."]}, "run_times": {"this_property": ["Our DFT code, r²SCAN single point with Bader charges (9 atoms, 648 k-points): 53 s on 4 vCPUs (AMD EPYC)."]}}